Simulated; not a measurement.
{"formula": "CeY2NpO8", "space_group": "Pmmm", "property": "relaxed structure and formation energy", "method": {"name": "r²SCAN+U (U = 1 eV on Ce and 1 eV on Np)", "program": "dft", "known_error": "On 18 oxides and halides of Np and Pu in our tests, each left out of the fit of its elements' energies, it missed measured formation enthalpies by 0.04 eV per atom on average, but, partly against estimated enthalpies, it put some halides 0.05 to 0.27 too low."}, "notes": ["A learned potential took the relaxation's first steps, and DFT finished it. No distortion of lower symmetry was looked for, except any that an order of spins or orbitals brings, so the crystal may be unstable against one.", "The values with spin–orbit coupling rest on a further run, with no atom moved and the spins started along c. All the others leave it out.", "The hull is built from a list of measured and predicted phases of these elements, in the same method. Most of those were relaxed by a learned potential and then loosely by DFT, which in a few left the potential's cell as it was.", "The energies of the metals with a U, and of O₂, F₂ and Cl₂, each have a shift that is fitted to measured formation enthalpies.", "A label such as O1 counts that element's sites, in the structure's order.", "Our list of phases has no other structure of this formula, so none was compared.", "The moments on neptunium are the spins alone, without the orbital moment, which opposes the spin and is usually as large or larger. The real moments on neptunium, and their order, may be quite different, or they may vanish.", "Neptunium has no stable isotope, so this crystal is radioactive.", "The formation energy isn't corrected for spin–orbit coupling.", "In our tests on UO₂, CeO₂ and CeF₃, the gap in r²SCAN+U was about 1 to 3 eV too narrow (against the measured gaps in Chen and Kaltsoyannis, J. Phys. Chem. C 126, 11426, 2022; Lukens et al., Chemical Science, 2023; and Itoh et al., Journal of Luminescence, 2009).", "With spin–orbit coupling a gap in r²SCAN+U is usually too narrow, so it needn't be nearer the real one than the gap without.", "r²SCAN+U can choose the wrong magnetic order, or give one to a crystal that really has none."], "caution": "Some of these results are doubtful; see the notes after them.", "values": {"formation_energy_eV_per_atom": -3.586, "energy_above_hull_meV_per_atom": 17, "band_gap_eV": 0.94, "gap_is_direct": false, "least_direct_gap_eV": 1.08, "density_g_per_cm3": 7.44, "volume_Å3_per_atom": 12.7, "magnetic_order": "ferromagnetic", "kind_of_order_is_decided_in_this_method": false, "net_moment_μB_per_formula_unit": 1.0, "band_gap_with_spin_orbit_eV": 0.76, "dimensions_of_bonding": 3, "is_polar": false, "nearest_neighbours_Å": {"Np–O": 2.14, "Ce–O": 2.32, "Y–O": 2.32}, "neighbours": {"Ce": "8 O (4 at 2.32 and 4 at 2.39 Å) [CeO₈ cube]", "Y": "8 O (2 at 2.32, 2 at 2.34 and 4 at 2.36 Å) [YO₈ cube]", "Np": "8 O (4 at 2.14 and 4 at 2.27 Å) [NpO₈ cube]", "O1": "2 Y at 2.32 Å and 2 Ce at 2.32 Å", "O2": "2 Np at 2.27 Å and 2 Y at 2.34 Å", "O3": "1 Np at 2.14 Å, 2 Y at 2.36 Å and 1 Ce at 2.39 Å"}, "shortest_distances_of_other_pairs_Å": {"Y–Y": 3.7, "Ce–Np": 3.74, "Y–Np": 3.77, "Ce–Y": 3.79, "Ce–Ce": 3.82, "Np–Np": 3.82}, "lowest_mixture_of_other_formulas": [{"formula": "YNpO4", "space_group": "R-3m", "share_of_atoms": 0.4, "formation_energy_eV_per_atom": -3.625, "structure_is_from": "Alexandria"}, {"formula": "Y6NpO12", "space_group": "R-3", "share_of_atoms": 0.317, "formation_energy_eV_per_atom": -3.826, "structure_is_by_analogy": true}, {"formula": "CeO2", "space_group": "Fm-3m", "share_of_atoms": 0.25, "formation_energy_eV_per_atom": -3.768, "structure_is_from": "the Materials Project"}, {"formula": "O2", "share_of_atoms": 0.033}], "energy_above_that_mixture_meV_per_atom": 17}, "structure": {"cell": {"a": 3.818, "b": 5.337, "c": 7.478}, "sites": [["Ce", "1a", 0, 0, 0], ["Y", "2t", 0.5, 0.5, 0.2526], ["Np", "1c", 0, 0, 0.5], ["O", "2o", 0.5, 0.2482, 0], ["O", "2p", 0.5, 0.2306, 0.5], ["O", "4u", 0, 0.2401, 0.2703]], "relaxed_in": "r²SCAN+U (U = 1 eV on Ce and 1 eV on Np)", "before_relaxation": {"source": "a calculated one from the Alexandria database", "space_group": "Pmmm", "cell": {"a": 3.824, "b": 5.377, "c": 7.552}, "sites": [["Ce", "1a", 0, 0, 0], ["Y", "2t", 0.5, 0.5, 0.2516], ["Np", "1c", 0, 0, 0.5], ["O", "2o", 0.5, 0.248, 0], ["O", "2p", 0.5, 0.2297, 0.5], ["O", "4u", 0, 0.2395, 0.2699]]}}, "notes_on_the_results": {"notes": ["Another state ties with parallel spins, which are shown by convention.", "Through its 8 O, Ce shares edges with 2 Ce, 8 Y and 2 Np. Through its 8 O, Y shares edges with 4 Ce, 4 Y and 4 Np. Through its 8 O, Np shares edges with 2 Ce, 8 Y and 2 Np.", "The formation energy is relative to Ce's fitted energy, hcp Y (ferromagnetic in r²SCAN, unlike the real metal; the moments lower that metal by about 40 meV per Y atom), Np's fitted energy and O₂'s fitted energy.", "The magnetic order is undecided, since the lowest states are too close to rank with confidence.", "The gap depends on the order: in r²SCAN+U and on the same k-points, another state, with opposed spins and no net moment, has a gap that is 0.10 eV wider.", "Occupations of the f shells' natural orbitals, out of 1 for each spin, with U = 1 eV on Ce and 1 eV on Np: Ce, 0.15, 0.07 × 2, 0.04 × 3, 0.02 in both spins; Np, majority 0.96, 0.37 × 2, 0.32, 0.17, 0.14, 0.12 and minority 0.28, 0.22, 0.19, 0.17, 0.11, 0.10, 0.05. These 5f orbitals are found without spin–orbit coupling, which would mix them, so the real states are combinations of them.", "The electrons with a U may settle in several states, and this is the lowest that a search found in this cell.", "The band gap is indirect, from Γ to a point near k = (0.4, 0, 0). Both edges of the gap belong to the majority spin. The least direct gap within one spin lies at the zone-boundary point k = (0.5, 0, 0). Here k is in the reciprocal axes of the conventional cell."]}, "run_times": {"relaxation_and_ground_state": ["The learned potential PET-OMat, first guess at the structure, which DFT may not use (12 atoms): 5 s on 4 vCPUs (AMD EPYC).", "r²SCAN+U single point, 12 runs (12 atoms): from 19 s (120 k-points, light settings) to 2.2 min (256 k-points, spin-polarised) on 4 vCPUs (Intel Xeon), summing to 10 min.", "r²SCAN+U single point, 10 runs (spin-polarised): from 18 s (12 atoms, 72 k-points) to 1.9 min (24 atoms, 75 k-points, light settings) on 16 vCPUs, summing to 9.8 min.", "r²SCAN+U search for the lowest filling of the orbitals, 2 runs (12 atoms, 16 k-points, spin-polarised, light settings): 18 to 23 s each on 4 vCPUs (Intel Xeon).", "r²SCAN+U relaxation (12 atoms, 120 k-points, spin-polarised, 8 steps): 88 s on 16 vCPUs (Intel Xeon).", "r²SCAN+U single point with band energies, 2 runs (12 atoms, 240 k-points, spin-polarised): 23 s (bands at 18 k-points) and 38 s (bands at 164 k-points) on 16 vCPUs.", "r²SCAN+U single point with band energies (12 atoms, 80 k-points, bands at 21 k-points, spin-polarised): 60 s on 4 vCPUs (Intel Xeon).", "r²SCAN+U+SOC single point with band energies, 2 runs (12 atoms, 80 k-points): 75 s (bands at 21 k-points) and 3.5 min (with a search for the band edges over many further k-points) on 16 vCPUs (Intel Xeon).", "Together these used 5.3 vCPU-hours."]}}